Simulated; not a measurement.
{"step": "CH3N(C)CH2* → CH3NC* + CH2*", "face": "Cu(111)", "about": "Part of a network of reactions for the thermal atomic layer deposition of Cu on itself. The slab was cut from the crystal at rev-vdW-DF2's lattice (a = 3.608 Å), and is 6.2 Å thick, with its lowest 50% of atoms held. In rev-vdW-DF2's tests of this slab with Cl, CO and an adatom, a finer k-mesh than the energies' moved an energy of adsorption by up to 0.02 eV (1.4%), a wider cell (where the site was the same) by 0.03 eV (2.2%), and more held layers by 0.04 eV (3.0%), where the percentages are of those energies' mean size.", "method": "Plane-wave PAW DFT in our DFT code. rev-vdW-DF2 made the structures and vibrations, from starts that learned potentials proposed, and r²SCAN+rVV10, optB88-vdW and RPBE are single points on those structures. optB88-vdW is close kin to rev-vdW-DF2, so their agreement shows little, and RPBE has no dispersion, so it binds large fragments too weakly. A star marks what is adsorbed. Each fragment is alone in its cell on a clean face, where a film that grows is crowded and rough. Energies are electronic, with no zero-point energy unless they say so. The slab is Cu64, with its lowest 32 atoms held, in a cell of 0.90 nm² by 25 Å, with a dipole correction. Its k-mesh is 2×2 shifted for structures and 4×4 shifted for energies, which are extrapolated from a Gaussian smearing of 0.2 eV. Each energy had a search for lower electronic states. rev-vdW-DF2's also tested for a magnet, and the other methods have spin only where it found one. Wavenumbers are with the slab held still, so by the reduced mass the stretch of a bond to one of its atoms is too low, by up to about half where that atom is much the lighter. Reactants and products are each at their lowest found, and apart, from runs that aren't among those timed here. Atoms count as bonded within 1.22 times the sum of their covalent radii plus 0.1 Å, and hollows of different stacking aren't told apart.", "search": "The learned potential PET-MAD began 18 scans and 40 guesses with the bonds half made, and refined the lowest, which it also tried at 24 other places. Another learned potential climbed from 32 copies of the lowest tops. DFT tried 3 of the lowest paths, and a lower one may exist. Moves between sites and conformers are taken to be faster than the step. One calculator jumped between all these structures, which is the likely cause of any warning on its trajectory's energy.", "known_errors": ["Against 15 barriers of small molecules on Ru, Rh, Ir and NiAl, derived from measurements (three are those of functionals that match molecular beams, one of them RPBE), the mean absolute error was 0.41 eV (46% of the mean size) in rev-vdW-DF2, 0.50 (55%) in r²SCAN+rVV10, 0.35 (39%) in optB88-vdW and 0.16 (18%) in RPBE. On average rev-vdW-DF2 put the 7 from the gas 0.56 eV (77%) too low, the 5 splittings on the surface 0.29 eV (31%) too low and the 3 recombinations 0.28 eV (22%) too high. In rev-vdW-DF2, 29 differences between them of over 0.2 eV (0.87 on average) were 58% off, and 86% had the right sign. So rev-vdW-DF2 missed our pass mark (0.2 eV and 25%, with differences under 50% off and 85% right in sign). RPBE met it. Trends between faces are barely tested. No measured case had a halogen, a precursor or a large ligand, or was on Mo or a silicide.", "A random 162 steps were searched again on PET-MAD alone, about three times as hard and from another seed. In rev-vdW-DF2 its top was over 0.1 eV lower (about 14% of a typical barrier) in 24, and that much higher in 11. Only 10 of the lower ones were converged saddles that lead to the products, and those were at most 0.5 eV lower.", "As a test of the program alone, VASP made r²SCAN+rVV10 single points on the same structures for 1099 steps of smaller fragments without spin. Its barriers differed from our DFT code's by a mean 0.004 eV (0.6% of their mean size), and by at most 0.03."], "outcome": "The top is a saddle that was converged on DFT's forces, with a negative curvature along its mode. DFT relaxations from its two sides gave the structures before and after it. Those could stop at 0.05 eV/Å, so either may be a shelf and no true minimum.", "top_above_the_reactants_eV": {"rev-vdW-DF2": 1.1, "r²SCAN+rVV10": 0.9, "optB88-vdW": 1.13, "RPBE": 1.37, "range": "0.47 eV, 42% of their mean size (0.23 eV without RPBE)"}, "reaction_energy_eV": {"rev-vdW-DF2": 0.03, "r²SCAN+rVV10": -0.2, "optB88-vdW": 0.05, "RPBE": 0.05, "range": "0.25 eV, of values near zero (0.25 eV without RPBE)", "signs": "differ"}, "rates": {"about": "By transition-state theory, at kT/h over the highest in free energy of the top and the two sides, with no tunnelling, diffusion or count of equivalent paths. Where two fragments meet, a constant is per site, and is to be multiplied by both coverages. The adsorbate's atoms vibrate harmonically on a rigid slab, with imaginary modes and those under 50 cm⁻¹ raised to that, which understates the entropy of what is loosely bound.", "°C": [200, 300, 400], "forward": {"rev-vdW-DF2_zero_point_change_to_the_top_eV": -0.15, "rev-vdW-DF2_prefactor_over_the_top_at_300_°C_per_s": "9.8e+12", "log10_rate_constant_per_s": {"rev-vdW-DF2": [2.8, 4.7, 6.0], "r²SCAN+rVV10": [4.9, 6.4, 7.5], "optB88-vdW": [2.5, 4.4, 5.7], "RPBE": [-0.1, 2.3, 4.0], "range": [5.0, 4.1, 3.5], "range_without_RPBE": [2.4, 2.0, 1.8]}}, "backward": {"rev-vdW-DF2_zero_point_change_to_the_top_eV": 0.04, "rev-vdW-DF2_prefactor_over_the_top_at_300_°C_per_s": "4.8e+11", "log10_rate_constant_per_s": {"rev-vdW-DF2": [0.0, 2.0, 3.4], "r²SCAN+rVV10": [-0.4, 1.6, 3.1], "optB88-vdW": [-0.3, 1.8, 3.2], "RPBE": [-2.7, -0.3, 1.5], "range": [2.7, 2.3, 1.9], "range_without_RPBE": [0.4, 0.4, 0.3]}}}, "in_rev-vdW-DF2": {"apart": {"CH3N(C)CH2*": "C to 3 Cu", "CH2*": "C to 3 Cu", "CH3NC*": "C to 3 Cu"}, "along_the_path": {"before": {"eV_against_the_top_on_the_structures_mesh": -0.92, "parting_N2–C3_Å": 1.47, "bonded": "C to 3 Cu; C to 1 Cu"}, "top": {"eV_against_the_top_on_the_structures_mesh": 0.0, "parting_N2–C3_Å": 2.05, "bonded": "C to 3 Cu (×2); N to 1 Cu"}, "after": {"eV_against_the_top_on_the_structures_mesh": -1.05, "parting_N2–C3_Å": 4.12, "bonded": "C to 3 Cu (×2)"}}, "at_the_top": {"bonds_to_the_slab_Å": {"C1–Cu(s)": [1.93, 1.97, 2.15], "N2–Cu(s)": [2.28], "C3–Cu(s)": [2.08, 2.16, 2.21]}, "own_bonds_Å": {"C1–N2": 1.27, "C3–H4": 1.1, "C3–H5": 1.11, "N2–C6": 1.46, "C6–H7": 1.1, "C6–H8": 1.1, "C6–H9": 1.1}, "bader_charge_e": -0.68, "bader_charges_e": {"C1": 0.26, "N2": -1.12, "C3": -0.37, "H4": 0.05, "H5": 0.05, "C6": 0.34, "H7": 0.04, "H8": 0.03, "H9": 0.04}, "work_function_eV": {"clean": 5.02, "with_it": 4.11}, "d_band_centre_of_the_bonded_atoms_when_clean_eV": -2.44, "largest_move_of_a_slab_atom_Å": 0.15, "wavenumbers_cm-1": "367i 87i 88 116 180 220 258 282 348 395 451 510 725 848 940 1062 1104 1295 1363 1417 1426 1535 2861 2908 2967 2997 3045", "structure_Å": "C1 0.00 0.00 1.36; N2 0.87 0.40 2.19; C3 2.79 -0.05 1.62; H4 3.38 0.48 2.38; H5 2.59 -1.06 2.02; C6 0.78 1.47 3.17; H7 0.25 2.33 2.72; H8 1.79 1.78 3.47; H9 0.23 1.12 4.04; Cu(s) 0.10 -1.46 0.05; Cu(s) -1.24 0.79 0.11; Cu(s) 1.50 0.80 0.04; Cu(s) 2.73 -1.49 0.00; Cu(s) 3.96 0.75 0.09"}}, "doubts": ["Some of these results are doubtful; see the notes after them."], "notes_on_the_results": {"doubts": ["The top has a second imaginary mode, of 87i cm⁻¹, so a lower structure may lie near."]}, "run_times": ["a search for a fragment's poses with the learned potential PET-MAD (73 atoms): 407 s on 16 vCPUs (AMD EPYC).", "a search for a step's saddles with the learned potential PET-MAD (73 atoms): 593 s on 16 vCPUs (Intel Xeon).", "rev-vdW-DF2 search for a saddle and its ends in our DFT code, with the learned potential PET-MAD choosing the steps, 2 runs (73 atoms): 481 to 1,904 s each on 16 vCPUs (AMD EPYC, Intel Xeon).", "rev-vdW-DF2 relaxation of a slab in our DFT code (64 atoms): 33 s on 16 vCPUs (AMD EPYC).", "rev-vdW-DF2 single point on a slab in our DFT code, with a search for lower electronic states, 3 runs (64 to 73 atoms): 22 to 904 s each on 16 vCPUs (AMD EPYC, Intel Xeon).", "r²SCAN+rVV10 single point on a slab in our DFT code, with a search for lower electronic states, 2 runs (64 to 73 atoms): 210 to 774 s each on 16 vCPUs (AMD EPYC, Intel Xeon).", "optB88-vdW single point on a slab in our DFT code, with a search for lower electronic states, 2 runs (64 to 73 atoms): 73 to 213 s each on 16 vCPUs (Intel Xeon).", "RPBE single point on a slab in our DFT code, with a search for lower electronic states, 2 runs (64 to 73 atoms): 50 to 100 s each on 16 vCPUs (AMD EPYC, Intel Xeon).", "searches for saddles and their ends with a learned potential, and not DFT (73 atoms): 40 s on one shared H100.", "rev-vdW-DF2 force constants of an adsorbate by finite differences in our DFT code, 2 runs (73 atoms): 677 to 1,201 s each on 16 vCPUs (AMD EPYC, Intel Xeon)."]}